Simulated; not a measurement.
{"formula": "Cu4Ag2Au5", "space_group": "C2/m", "property": "Mössbauer parameters", "of": {"nucleus": "197Au"}, "method": {"name": "r²SCAN", "program": "dft", "known_error": "Those of linear gold(I) were 11 to 38% too small, and those of square-planar gold(III) up to 1.9 mm/s off, most of all where the measured one is near zero."}, "notes": ["Spin–orbit coupling is left out, which can move the gradients at and beside Au. In our tests it moved some heavy elements' by next to nothing, and Bi's in Bi₂Se₃ by over half.", "Where the asymmetry is near 1, the signs and Vzz's axis say little."], "caution": "Some of these results are doubtful; see the notes after them.", "structure": {"cell": {"a": 9.055, "b": 4.026, "c": 9.486, "beta": 101.96}, "sites": [["Cu", "4i", 0.1917, 0, 0.2719], ["Cu", "4i", 0.4501, 0, 0.1762], ["Ag", "4i", 0.0803, 0, 0.644], ["Au", "2a", 0, 0, 0], ["Au", "4i", 0.2803, 0, 0.902], ["Au", "4i", 0.3608, 0, 0.5587]], "relaxed_in": "r²SCAN", "starting_structure": "a calculated one from the Alexandria database"}, "values": {"sites": {"Au1": {"isomer_shift_mm_per_s": null, "quadrupole_splitting_mm_per_s": 0.76, "Vzz_1e21_V_per_m2": 7.05, "asymmetry": 0.28, "Vzz_axis": "along c"}, "Au2": {"isomer_shift_mm_per_s": null, "quadrupole_splitting_mm_per_s": 0.23, "Vzz_1e21_V_per_m2": 1.92, "asymmetry": 0.99}, "Au3": {"isomer_shift_mm_per_s": null, "quadrupole_splitting_mm_per_s": 0.36, "Vzz_1e21_V_per_m2": 3.29, "asymmetry": 0.45, "Vzz_axis": "at 49° to its shortest bond (to Cu)"}}}, "ground_state": {"method": "r²SCAN", "program": "dft", "energy_above_hull_meV_per_atom": 54, "magnetic_order": "none"}, "notes_on_the_results": {"notes": ["The parameters are for atoms at rest. Velocities are for the γ ray of 77.3 keV. The splitting has the sign of eQVzz, for the ground level's tabulated quadrupole moment Q of +547 mb (Stone, IAEA, INDC(NDS)-0833, 2021). A site's number counts its element's sites in the structure's order.", "At Au1 the isomer shift comes out as +0.92 mm/s.", "At Au2 the isomer shift comes out as +1.16 mm/s.", "At Au2, a coarser mesh of k-points changes the quadrupole splitting by 0.04 mm/s.", "At Au2 the asymmetry is so near 1 that the quadrupole splitting and Vzz have no sign.", "At Au3 the isomer shift comes out as +1.30 mm/s.", "At Au3, a coarser mesh of k-points changes the quadrupole splitting by 0.03 mm/s.", "By Löwdin's projections in the DFT code, Au1's d orbitals hold 9.77 electrons, and dxy + dx²−y² − (dxz + dyz)/2 − dz² is −0.01, with z along the axis of Vzz; Au2's d orbitals hold 9.77 electrons, and dxy + dx²−y² − (dxz + dyz)/2 − dz² is 0.00, with z along the axis of Vzz; Au3's d orbitals hold 9.79 electrons, and dxy + dx²−y² − (dxz + dyz)/2 − dz² is 0.00, with z along the axis of Vzz. These counts move charge from anions to cations, so they compare only between sites with like neighbours, and to about 0.03 electron. A positive imbalance makes Vzz more positive, but uneven p orbitals, which aren't counted, often outweigh it.", "The isomer shift is against a source in Pt, from the density at the nucleus by a straight line that is fitted to the measured shifts of 12 sites. It misses those by nearly a fifth of their range, so the shift isn't given as a value."]}, "run_times": {"this_property": ["r²SCAN single point with electric field gradients (11 atoms, 1,152 k-points): 30 s on 16 vCPUs (Intel Xeon).", "r²SCAN single point with electric field gradients on a coarser k-mesh as a check (11 atoms, 576 k-points): 84 s on 4 vCPUs (Intel Xeon).", "r²SCAN single point (11 atoms, 576 k-points): 17 s on 16 vCPUs (AMD EPYC).", "Together these used 18 vCPU-minutes."]}}